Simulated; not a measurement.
{"fragment": "MoF", "formula": "MoF", "face": "β-Mo₂N(001)", "about": "Part of a network of reactions for the thermal atomic layer deposition of Mo2N on itself. The slab was cut from the crystal at rev-vdW-DF2's lattice (a = 4.244, c = 7.987 Å), and is 10.3 Å thick, with its lowest 67% of atoms held and Mo and N outermost. In rev-vdW-DF2 it had the lowest surface energy of 12 endings with the film's own formula, of 8 low-index faces that aren't polar, each in its smallest cell. In rev-vdW-DF2's tests of this slab with Cl, CO and an adatom, a finer k-mesh than the energies' moved an energy of adsorption by up to 0.03 eV (1.3%), a wider cell (where the site was the same) by 0.01 eV (0.4%), and more held layers by 0.01 eV (0.6%), where the percentages are of those energies' mean size. In rev-vdW-DF2 3.5% of the bulk crystal's phonon modes are imaginary, down to 125i cm⁻¹, so it may distort, though this slab didn't. By that functional's static energies this ending would take up more N wherever the film is stable, so a lone fragment here binds to a face that would probably be partly covered. Vibrations are taken on a rigid slab, so by the reduced mass the stretch of a bond to one of its N, other than H's, can be a quarter or more too low. The film is taken to be this form of the crystal, though it may grow in another, or be amorphous.", "method": "Plane-wave PAW DFT. rev-vdW-DF2 made the structures and vibrations, from starts that learned potentials proposed, and r²SCAN+rVV10, optB88-vdW and RPBE are single points on those structures. optB88-vdW is close kin to rev-vdW-DF2, so their agreement shows little, and RPBE has no dispersion, so it binds large fragments too weakly. A star marks what is adsorbed. Each fragment is alone in its cell on a clean face, where a film that grows is crowded and rough. Energies are electronic, with no zero-point energy unless they say so. The slab is Mo72N36, with its lowest 72 atoms held, in a cell of 1.08 nm² by 27.5 Å, with a dipole correction. Its k-mesh is 2×2 shifted for structures and 3×3 shifted for energies, which are extrapolated from a Gaussian smearing of 0.2 eV. Each energy had a search for lower electronic states. rev-vdW-DF2's also tested for a magnet, and the other methods have spin only where it found one. Free molecules and solids were relaxed in rev-vdW-DF2 too, in cells and meshes of their own, and each method has one cutoff for them and the slab. Atoms count as bonded within 1.22 times the sum of their covalent radii plus 0.1 Å, and hollows of different stacking aren't told apart. Wavenumbers are with the slab held still, so by the reduced mass the stretch of a bond to one of its atoms is too low, by up to about half where that atom is much the lighter.", "search": "The learned potential PET-MAD relaxed 40 starts, which were made by docking it at random sites. It then tried 16 changes to the lowest. Another learned potential relaxed 48 more starts. DFT relaxed 2 of the proposed structures.", "known_errors": ["Against 9 binding energies of H, O and small molecules on Ru, Rh and Ir, derived from measurements, the mean absolute error was 0.33 eV (29% of the mean size) in rev-vdW-DF2, 0.49 (43%) in r²SCAN+rVV10, 0.33 (29%) in optB88-vdW and 0.29 (25%) in RPBE. In rev-vdW-DF2, all of them were too strong. RPBE's error is mostly that of NH₃ and two alkanes, which it binds too weakly or not at all. In rev-vdW-DF2, 7 differences between them of over 0.2 eV (0.61 on average) were 25% off, and 100% had the right sign. So rev-vdW-DF2 missed our pass mark (0.2 eV and 25%, with differences under 50% off and 85% right in sign). Trends between faces are barely tested. No measured case had a halogen, a precursor or a large ligand, or was on Mo or a compound.", "In all 26 whole reactions that were checked against tabulated enthalpies (of metal halides, carbonyls and RuO₄), all four methods put the way from the gaseous precursor to the film too far uphill, by a mean 1.6 to 1.9 eV a molecule (47% to 57% of the mean size). Their spread doesn't show this error, and how it's shared among the steps is unknown.", "A random 75 early fragments were searched again, about three times as hard and from another seed. In rev-vdW-DF2 that found a state over 0.1 eV lower (3% of a mean formation energy) in 6 of them, by at most 0.8 eV. The larger ones among them had had about 50 to 65 starts on PET-MAD, where later ones have 112."], "formation_energy_eV": {"reaction": "Mo(solid) + HF(g) → MoF* + 0.5 H2(g)", "rev-vdW-DF2": -0.13, "r²SCAN+rVV10": -0.13, "optB88-vdW": -0.26, "RPBE": 0.08, "range": "0.34 eV, 227% of their mean size (0.13 eV without RPBE)", "signs": "differ, but only by RPBE's"}, "in_rev-vdW-DF2": {"bonded": "Mo to 5 Mo", "bonds_to_the_slab_Å": {"Mo1–Mo(s)": [2.57, 2.58, 2.59, 2.59, 3.35]}, "own_bonds_Å": {"Mo1–F2": 1.89}, "bader_charge_e": -0.1, "bader_charges_e": {"Mo1": 0.55, "F2": -0.65}, "work_function_eV": {"clean": 4.15, "with_it": 4.83}, "d_band_centre_of_the_bonded_atoms_when_clean_eV": -0.33, "largest_move_of_a_slab_atom_Å": 0.1, "wavenumbers_cm-1": "60 68 153 161 164 622", "poses_and_their_eV_above_it_on_the_structures_mesh": [["Mo to 5 Mo", 0.0], ["Mo to 4 Mo and 1 N", 0.22]], "structure_Å": "Mo1 0.00 0.00 1.30; F2 0.01 0.00 3.18; Mo(s) -0.01 0.00 -2.06; Mo(s) -1.48 -1.46 -0.25; Mo(s) 1.47 1.47 -0.25; Mo(s) -1.47 1.48 -0.22; Mo(s) 1.46 -1.47 -0.22"}, "run_times": ["a search for a fragment's poses with the learned potential PET-MAD (110 atoms): 256 s on 16 vCPUs (Intel Xeon).", "relaxations with a learned potential, and not DFT (110 atoms): 8 s on one shared H100.", "rev-vdW-DF2 relaxation of a slab, 3 runs (108 to 110 atoms): 56 to 203 s each on 16 vCPUs (AMD EPYC).", "rev-vdW-DF2 single point on a slab, with a search for lower electronic states, 3 runs (108 to 110 atoms): 31 to 1,487 s each on 16 vCPUs (AMD EPYC, Intel Xeon).", "r²SCAN+rVV10 single point on a slab, with a search for lower electronic states, 2 runs (108 to 110 atoms): 227 to 302 s each on 16 vCPUs (AMD EPYC, Intel Xeon).", "optB88-vdW single point on a slab, with a search for lower electronic states, 2 runs (108 to 110 atoms): 58 to 95 s each on 16 vCPUs (AMD EPYC, Intel Xeon).", "RPBE single point on a slab, with a search for lower electronic states, 2 runs (108 to 110 atoms): 69 to 122 s each on 16 vCPUs (AMD EPYC, Intel Xeon).", "rev-vdW-DF2 force constants of an adsorbate by finite differences in the DFT code (110 atoms): 723 s on 16 vCPUs (Intel Xeon)."]}